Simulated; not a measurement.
{"material": "V(110) on TiC(110) (rock salt structure)", "family": "metal films on conducting carbides and nitrides", "design": {"metal": "V(110)", "substrate": "TiC(110)"}, "interface": "V(110) on TiC(110) (rock salt structure)", "metal_structure": "bcc", "model": "A clean film on a clean face, at 0 K. It is strained to a common cell with at least six of its atoms to a layer, and never to a smaller one or a multiple of that, even where the two lattices match, so it usually meets the face at many different sites. The work of adhesion is the work to part them, or twice the metal's surface energy if that is less. The contact angle follows from it by the Young–Dupré equation.", "method": "r²SCAN+rVV10 with PAW at 450 eV, in the DFT code. The learned potential PET-MAD searched for the face's reconstruction and the film's placing, and DFT relaxed the lowest that it found, with the ceramic's lower half held and the film's outer layers rigid. There is no dipole correction. The ceramic's surface energy is that of the lowest reconstruction that PET-MAD found in short searches of the face's smallest cell and of larger ones, by r²SCAN+rVV10, with its own PAW datasets and a smooth cutoff centred on 390 eV. It was relaxed on the slab's top, and the underside's share was taken off, so that the value is for a slab with it on both faces. A longer search might lower it. The metal's surface energy is for the film's own strain, by r²SCAN+rVV10, with its own PAW datasets and a smooth cutoff centred on 390 eV. The crystal was strained in the plane as the film is, and its planes' spacing was relaxed. A slab of eight such planes, with one cell in the plane and so no room to reconstruct, was relaxed, and counted from that crystal. With no strain that method gives 2.92 J/m², against 2.92 at 450 eV in the DFT code. Each material's crystal, the ceramic's surface energy and an insulator's band edges were calculated once beforehand, and aren't among this design's timed runs. The crystals and edges are from the DFT code.", "check_against_measurements": {"summary": "The work of adhesion was compared with published wetting, mostly read at second hand (Samsonov 1980, Xiao 1996, Nicholas 1998, Frage 2002, and others). Nearly all is of liquid drops, whose works were divided by 0.78, the median ratio of the liquids' measured tensions to the calculated surface energies. Only six pairs on these crystals were scored, too few for a verdict. Changes between Ag, Cu, Co and Ni on TiN were 0.89 J/m² off, against 1.68 for predicting none. The one change of substrate was 2.7 J/m² off, against a single doubtful angle for Co on ZrN, so the least change is supported only for a change of metal. On TiN and TiC, Ag, Cu, Co and Sn came out 0.5 to 1.2 J/m² too high. Pairs that reacted in the laboratory or were disputed were left out, though some are allowed here, such as Co on TiC. The angle was not scored, and the height is unchecked. Those six are all on the rock salt structure. Two that were found later, Cu on Mo₂C and Ag on Ti₂SnC, were missed by 0.1 and 0.2 J/m². The second was calculated to wet fully, so its value is just twice silver's surface energy. The other structures are unchecked, as are films of Sb, Bi and compounds.", "properties": {"work of adhesion": {"bar": "missed, with an error in a change of 1.30 J/m² where at most 0.45 was allowed, on 4 independent changes where 8 were needed", "least_change_taken_as_resolved": "1.5 J/m²"}}}, "warnings": ["The pair was screened for reactions by a potential with no spin, which can miss this metal's."], "caution": "Some of these results are doubtful; see the notes after them.", "work_of_adhesion_J_per_m2": null, "work_to_part_J_per_m2": null, "work_to_part_before_sides_relax_J_per_m2": null, "work_to_part_by_PET_MAD_J_per_m2": null, "given_back_as_sides_relax_J_per_m2": null, "contact_angle_degrees": null, "metal_surface_energy_J_per_m2": 2.86, "ceramic_surface_energy_mean_of_both_faces_J_per_m2": 3.45, "first_layer_above_highest_ceramic_atom_angstrom": 1.23, "first_layer_to_nearest_ceramic_atom": {"V–C": {"least_angstrom": 2.03, "mean_angstrom": 2.26, "film_atoms": 6, "film_atoms_near_the_least": 5, "near_means_within_angstrom": 0.35}, "V–Ti": {"least_angstrom": 2.46, "mean_angstrom": 2.64, "film_atoms": 6, "film_atoms_near_the_least": 5, "near_means_within_angstrom": 0.35}}, "in_the_top_angstrom_of_a_cell_of_the_bare_face": "1 C and 1 Ti, for the reconstruction under the film", "area_angstrom2": 39.6, "film_principal_strains": [0.0267, 0.0267], "angle_as_laid_between_film_shortest_in_plane_bond_and_face_shortest_repeat_degrees": 15.8, "k_mesh": [5, 4, 1], "structure_relaxed_by_PET_MAD": {"cell_angstrom": [[3.055, 4.321, 0.0], [-6.111, 4.321, 0.0], [0.0, 0.0, 26.871]], "elements": ["C", "C", "C", "Ti", "Ti", "Ti", "C", "C", "C", "Ti", "Ti", "Ti", "C", "C", "C", "Ti", "Ti", "Ti", "C", "C", "C", "Ti", "Ti", "Ti", "C", "C", "C", "Ti", "Ti", "Ti", "C", "C", "C", "Ti", "Ti", "Ti", "V", "V", "V", "V", "V", "V", "V", "V", "V", "V", "V", "V", "V", "V", "V", "V", "V", "V", "V", "V", "V", "V", "V", "V"], "positions_angstrom": [[-3.056, 6.483, 5.5], [-0.001, 2.162, 5.5], [-3.056, 2.162, 5.5], [-3.055, 4.32, 5.62], [-6.11, 4.32, 5.62], [0.001, 4.32, 5.62], [-1.527, 4.321, 6.951], [-4.583, 4.321, 6.951], [1.528, 4.321, 6.951], [-1.528, 6.481, 6.975], [1.527, 2.16, 6.975], [-1.528, 2.16, 6.975], [-3.055, 6.481, 8.559], [0.0, 2.16, 8.559], [-3.055, 2.16, 8.559], [-3.055, 4.321, 8.559], [0.0, 0.0, 8.559], [0.0, 4.321, 8.559], [-1.533, 4.324, 10.092], [-4.583, 4.32, 10.108], [1.534, 4.315, 10.092], [-1.521, 6.506, 10.043], [1.522, 2.138, 10.043], [-1.527, 2.162, 10.05], [-3.054, 6.48, 11.609], [-0.02, 2.126, 11.627], [-3.034, 2.193, 11.626], [-2.982, 4.334, 11.605], [-0.074, -0.013, 11.604], [-0.0, 4.321, 11.653], [-1.472, 4.383, 13.216], [-4.581, 4.317, 13.812], [1.473, 4.259, 13.222], [-1.519, 6.498, 12.952], [-4.594, 6.462, 12.954], [-1.529, 2.164, 13.014], [-1.518, 2.138, 15.49], [-0.005, 4.309, 14.644], [-2.641, 4.881, 14.813], [-5.038, 5.731, 15.312], [-4.105, 2.908, 15.312], [-3.455, 8.081, 14.806], [-0.99, 0.697, 17.186], [0.523, 2.949, 17.18], [-2.043, 3.644, 17.175], [-4.573, 4.329, 17.213], [-0.507, 5.714, 17.196], [-3.047, 6.489, 17.111], [-1.519, 2.175, 19.267], [0.008, 4.335, 19.267], [-2.538, 5.055, 19.267], [-5.084, 5.775, 19.267], [-4.066, 2.895, 19.267], [-3.556, 7.936, 19.267], [-1.01, 0.734, 21.371], [0.518, 2.895, 21.371], [-2.029, 3.615, 21.371], [-4.575, 4.335, 21.371], [-0.501, 5.775, 21.371], [-3.047, 6.496, 21.371]]}, "structure_relaxed_by_DFT": {"cell_angstrom": [[3.055, 4.321, 0.0], [-6.111, 4.321, 0.0], [0.0, 0.0, 26.871]], "elements": ["C", "C", "C", "Ti", "Ti", "Ti", "C", "C", "C", "Ti", "Ti", "Ti", "C", "C", "C", "Ti", "Ti", "Ti", "C", "C", "C", "Ti", "Ti", "Ti", "C", "C", "C", "Ti", "Ti", "Ti", "C", "C", "C", "Ti", "Ti", "Ti", "V", "V", "V", "V", "V", "V", "V", "V", "V", "V", "V", "V", "V", "V", "V", "V", "V", "V", "V", "V", "V", "V", "V", "V"], "positions_angstrom": [[-3.056, 6.483, 5.5], [-0.001, 2.162, 5.5], [-3.056, 2.162, 5.5], [-3.055, 4.32, 5.62], [-6.11, 4.32, 5.62], [0.001, 4.32, 5.62], [-1.527, 4.321, 6.951], [-4.583, 4.321, 6.951], [1.528, 4.321, 6.951], [-1.528, 6.481, 6.975], [1.527, 2.16, 6.975], [-1.528, 2.16, 6.975], [-3.055, 6.481, 8.559], [0.0, 2.16, 8.559], [-3.055, 2.16, 8.559], [-3.055, 4.321, 8.559], [0.0, 0.0, 8.559], [0.0, 4.321, 8.559], [-1.534, 4.324, 10.063], [-4.583, 4.321, 10.076], [1.534, 4.318, 10.063], [-1.52, 6.502, 10.017], [1.52, 2.141, 10.018], [-1.527, 2.161, 10.016], [-3.055, 6.482, 11.604], [-0.017, 2.126, 11.601], [-3.038, 2.196, 11.601], [-2.983, 4.326, 11.558], [-0.072, -0.004, 11.559], [0.001, 4.322, 11.588], [-1.473, 4.372, 13.186], [-4.58, 4.319, 13.79], [1.475, 4.272, 13.19], [-1.512, 6.502, 12.937], [-4.599, 6.461, 12.939], [-1.528, 2.164, 12.99], [-1.517, 2.149, 15.449], [-0.002, 4.318, 14.577], [-2.685, 4.889, 14.764], [-5.082, 5.761, 15.278], [-4.067, 2.876, 15.279], [-3.416, 8.075, 14.76], [-0.985, 0.716, 17.12], [0.521, 2.95, 17.095], [-2.057, 3.624, 17.115], [-4.575, 4.33, 17.131], [-0.511, 5.713, 17.102], [-3.051, 6.492, 17.027], [-1.524, 2.176, 19.101], [0.004, 4.336, 19.101], [-2.542, 5.056, 19.101], [-5.088, 5.776, 19.101], [-4.07, 2.896, 19.101], [-3.56, 7.937, 19.101], [-1.014, 0.735, 21.205], [0.513, 2.896, 21.205], [-2.033, 3.616, 21.205], [-4.579, 4.336, 21.205], [-0.505, 5.776, 21.205], [-3.051, 6.496, 21.205]]}, "notes_on_the_results": {"warnings": ["The ceramic's top, from which the height is taken, is at its highest C, and 0.71 Å above the bare face's. Of the atoms in its outer 1 Å, 3 of 3 C have risen by 0.11 to 0.71 Å. The rest have kept their heights within 0.1 Å.", "The film wasn't laid on the reconstruction whose surface energy is given, but on a costlier one. On the lower one its height, its structure and any barrier could differ a good deal.", "To fit the cell, the film's area is enlarged by over 5%. The metal's surface energy is that strained film's. The comparison with measurements used unstrained ones, so it doesn't test this one."], "why_null": "Values of work_of_adhesion_J_per_m2, work_to_part_J_per_m2, work_to_part_before_sides_relax_J_per_m2, work_to_part_by_PET_MAD_J_per_m2, given_back_as_sides_relax_J_per_m2 and contact_angle_degrees that aren't known to be sound are left out."}, "run_times": ["search of a film's placings with PET-MAD (60 atoms): 53 s on 16 vCPUs (AMD EPYC).", "r²SCAN+rVV10 relaxation of a slab, 5 runs (24 to 60 atoms): 31 to 536 s each on 16 vCPUs (AMD EPYC, Intel Xeon).", "r²SCAN+rVV10 relaxation of a metal's crystal and slab, 2 runs (8 atoms): 21 to 47 s each on 16 vCPUs (AMD EPYC)."]}